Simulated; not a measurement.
{"formula": "BaAu2GeS4", "space_group": "C222_1", "property": "surface energy and band edges", "of": {"face": "(0 1 0)", "termination": "Ba, with 2 S at 1.20 Å beneath it as cut"}, "method": {"name": "r²SCAN on a slab, with HSE06 for the band edges that are marked so", "program": "dft", "known_error": "In our tests on ten faces, ionisation energies were on average 0.4 eV off in HSE06 and 0.8 in r²SCAN, and up to 1.1 and 1.7 too low (MgO), and seven faces' affinities 0.3 and 0.4 eV off on average, and up to 0.9 and 1.2; the surface energy is untested."}, "notes": ["The cut isn't flat, but goes round some atoms.", "The slab is bare and stoichiometric. A learned potential (PET-OMat) chose its cut and starting positions, from which r²SCAN relaxed it, with its middle held. A reconstruction may have been missed.", "The values leave out spin–orbit coupling.", "The remaining notes are on the crystal's structure and ground state.", "The gap in r²SCAN is typically 20 to 30% too narrow, by our tests."], "values": {"surface_energy_J_per_m2": 0.4, "ionisation_energy_eV": 3.36, "electron_affinity_eV": 2.1, "ionisation_energy_hse06_eV": 3.61, "electron_affinity_hse06_eV": 1.86, "gap_at_face_eV": 1.26, "tensile_surface_stress_averaged_over_directions_N_per_m": -0.1, "outer_atoms_move_out_from_slab_middle_A": {"Ba": -0.59}}, "structure": {"cell": {"a": 6.471, "b": 11.122, "c": 11.096}, "sites": [["Ba", "4b", 0, 0.2272, 0.25], ["Au", "8c", 0.0207, 0.0925, 0.5932], ["Ge", "4a", 0.4791, 0, 0], ["S", "8c", 0.1806, 0.335, 1], ["S", "8c", 0.2167, 0.4903, 0.3324]], "relaxed_in": "r²SCAN", "starting_structure": "a guess, made by putting other elements into another crystal's structure, and relaxing or resizing it with learned potentials", "slab": {"atoms": 48, "thickness_A": 16.7, "surface_cell": {"a": 6.47, "b": 11.1, "gamma": 90.0}}}, "ground_state": {"method": "r²SCAN", "program": "dft", "energy_above_hull_meV_per_atom": 0, "magnetic_order": "none"}, "notes_on_the_results": {"notes": ["The cut breaks 11.1 Ba–S (3.34 to 3.53 Å) bonds per nm², besides 5.6 Au–S (3.17 Å) contacts, for the two new faces together.", "Another cut of this face gives 0.4 J/m²."]}, "run_times": {"this_property": ["The learned potential PET-OMat, first guess at the structure, which DFT may not use (16 atoms): 9 s on 4 vCPUs (AMD EPYC).", "The learned potential PET-OMat, screening and relaxations of candidate slabs, 3 runs (at most 128 atoms): from 49 s (1 face) to 9.2 min (12 faces) on 16 vCPUs, summing to 11 min.", "r²SCAN relaxation in a fixed cell, 8 runs (6 k-points, cell with vacuum): from 28 s (32 atoms, 4 steps) to 67 s (80 atoms, 5 steps) on 16 vCPUs, summing to 5.8 min.", "r²SCAN single point, 6 runs (8 k-points, cell with vacuum): from 22 s (32 atoms) to 56 s (80 atoms) on 16 vCPUs (Intel Xeon), summing to 3.9 min.", "r²SCAN single point, 9 runs: from 32 s (16 atoms, 40 k-points) to 69 s (32 atoms, 8 k-points, cell with vacuum) on 4 vCPUs (Intel Xeon), summing to 7.5 min.", "r²SCAN single point with band energies, 4 runs (8 k-points, bands at 14 k-points, cell with vacuum): from 56 s (48 atoms) to 2.9 min (80 atoms) on 16 vCPUs (Intel Xeon), summing to 7.4 min.", "r²SCAN single point with band energies, 2 runs (16 atoms, bands at 1 k-point): 13 s (24 k-points) and 17 s (63 k-points) on 4 vCPUs (Intel Xeon).", "HSE06 single point with band energies (16 atoms, 63 k-points, bands at 1 k-point): 19 s on 32 vCPUs (AMD EPYC).", "HSE06 single point, 4 runs (cell with vacuum): from 57 s (32 atoms, 4 k-points) to 88 s (48 atoms, 2 k-points) on 16 vCPUs, summing to 4.5 min.", "Together these used 9.5 vCPU-hours.", "These runs were for 4 cuts of its faces together."]}}